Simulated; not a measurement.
{"formula": "Bi7Ta3O18", "space_group": "P1", "property": "point defect", "of": {"defect": "O vacancy", "site": ["O", "1a", 0.316, 0.4717, 0.9347]}, "method": {"name": "r²SCAN supercell at one k-point, searched from several starting structures in PBEsol, corrected for its size, and set against HSE06's band edges", "program": "VASP 6.6.1, with our DFT code for the band edges and the permittivity, and pydefect 0.10.1 for the correction", "known_error": "Seven anion vacancies' levels were 0.6 eV from measured ones on average; formation energies were 0.5 eV off for Schottky and Frenkel pairs, nearly all in halides, and a like calculation of neutral oxygen vacancies was 0.8 eV off."}, "notes": ["In such a compound of Bi and Ta, HSE06's gap may be too wide as well as too narrow, and the levels' depths err with it. The edges' error also passes into the formation energies of charged states, and of those with a shallow or localised carrier.", "The remaining notes are on the crystal's structure and ground state.", "With spin–orbit coupling a gap in r²SCAN is usually too narrow, so it needn't be nearer the real one than the gap without."], "caution": "Some of these results are doubtful; see the notes after them.", "structure": {"cell": {"a": 6.655, "b": 7.613, "c": 16.687, "alpha": 103.15, "beta": 94.23, "gamma": 90.06}, "sites": [["Bi", "1a", 0, 0, 0], ["Bi", "1a", 0.0025, 0.4811, 0.9764], ["Bi", "1a", 0.132, 0.0336, 0.5845], ["Bi", "1a", 0.1297, 0.5413, 0.6197], ["Bi", "1a", 0.2998, 0.9045, 0.7992], ["Bi", "1a", 0.3573, 0.3889, 0.7959], ["Bi", "1a", 0.4681, 0.7556, 0.016], ["Bi", "1a", 0.4751, 0.2534, 0.0173], ["Bi", "1a", 0.6162, 0.8046, 0.616], ["Bi", "1a", 0.6292, 0.2927, 0.5884], ["Bi", "1a", 0.669, 0.0984, 0.2009], ["Bi", "1a", 0.7206, 0.5939, 0.1897], ["Bi", "1a", 0.9013, 0.7033, 0.4116], ["Bi", "1a", 0.9587, 0.2159, 0.4048], ["Ta", "1a", 0.1915, 0.8427, 0.188], ["Ta", "1a", 0.1952, 0.341, 0.1902], ["Ta", "1a", 0.418, 0.4611, 0.4167], ["Ta", "1a", 0.4237, 0.9566, 0.4119], ["Ta", "1a", 0.828, 0.6462, 0.7936], ["Ta", "1a", 0.8334, 0.1417, 0.7908], ["O", "1a", 0.1228, 0.579, 0.7598], ["O", "1a", 0.1276, 0.1781, 0.7781], ["O", "1a", 0.1179, 0.505, 0.434], ["O", "1a", 0.1239, 0.9272, 0.4443], ["O", "1a", 0.1348, 0.5978, 0.2007], ["O", "1a", 0.1625, 0.3143, 0.0606], ["O", "1a", 0.1655, 0.739, 0.0616], ["O", "1a", 0.2421, 0.0777, 0.1605], ["O", "1a", 0.2882, 0.8222, 0.6656], ["O", "1a", 0.303, 0.9275, 0.2993], ["O", "1a", 0.3086, 0.9812, 0.9652], ["O", "1a", 0.3179, 0.3677, 0.2978], ["O", "1a", 0.316, 0.4717, 0.9347], ["O", "1a", 0.333, 0.3243, 0.6473], ["O", "1a", 0.3575, 0.2192, 0.4375], ["O", "1a", 0.4568, 0.9779, 0.5372], ["O", "1a", 0.4601, 0.563, 0.5369], ["O", "1a", 0.4711, 0.6983, 0.3952], ["O", "1a", 0.4912, 0.3664, 0.156], ["O", "1a", 0.4913, 0.7872, 0.1577], ["O", "1a", 0.5472, 0.1005, 0.8026], ["O", "1a", 0.553, 0.7032, 0.8035], ["O", "1a", 0.6449, 0.0378, 0.0725], ["O", "1a", 0.6947, 0.0068, 0.4012], ["O", "1a", 0.6992, 0.4034, 0.4058], ["O", "1a", 0.7378, 0.5294, 0.0644], ["O", "1a", 0.7766, 0.5397, 0.6687], ["O", "1a", 0.7744, 0.1382, 0.6723], ["O", "1a", 0.798, 0.41, 0.8208], ["O", "1a", 0.8812, 0.7813, 0.5385], ["O", "1a", 0.8872, 0.8817, 0.764], ["O", "1a", 0.9038, 0.1604, 0.912], ["O", "1a", 0.9113, 0.8939, 0.197], ["O", "1a", 0.9153, 0.2987, 0.2016], ["O", "1a", 0.9311, 0.7474, 0.9066], ["O", "1a", 0.9693, 0.2572, 0.533]], "relaxed_in": "r²SCAN", "starting_structure": "a measured one from the Crystallography Open Database"}, "values": {"host_band_gap_eV": 3.66, "stable_charges": [2, 0], "further_charges_may_be_stable": true, "transition_levels": [{"charges": "+2/0", "above_valence_band_eV": 2.47, "below_conduction_band_eV": 1.19}], "formation_energy_with_fermi_level_at_valence_band_top_eV": {"+2": -3.45, "+1": -0.95, "0": 1.5}, "formation_energy_with_fermi_level_in_mid_gap_eV": 0.21, "growth_for_these_energies": {"favours_the_defect": "most", "chemical_potentials_from_elements_at_0_K_eV": {"O": -2.16}, "in_equilibrium_with": ["elemental Bi", "solid Bi₄Ta₂O₁₁ from the Materials Project"]}, "opposite_growth": {"chemical_potentials_from_elements_at_0_K_eV": {"O": -1.1}, "in_equilibrium_with": ["O₂ gas at 1000 K and 1 bar"], "adds_to_formation_energy_eV": 1.06}, "capture_of_a_carrier": {"charge_before": 0, "captures": "hole", "zero_phonon_line_eV": 2.45, "relaxation_energy_eV": 0.67, "mean_phonon_energy_meV": 46, "huang_rhys_factor": 14.6, "classical_barrier_to_nonradiative_capture_eV": 1.18, "emission_peak_if_radiative_eV": 1.78, "emission_width_at_300_K_eV": 0.49}}, "ground_state": {"method": "r²SCAN", "program": "our DFT code", "energy_above_hull_meV_per_atom": 3, "magnetic_order": "none"}, "notes_on_the_results": {"notes": ["Charges from +2 to 0 were calculated, in a supercell of 112 atoms whose images lie 10.1 Å apart. There, at one mean-value k-point, away from Γ, VASP relaxed nine defect structures with PBEsol, and then, with r²SCAN, the best at each charge that the defect held. A relaxation stops, often at its first step in the second functional, once it is predicted to gain under 4 meV more in the first or 8 meV in the second, and that gain is counted. One that runs out of steps may have up to 50 meV left. The size correction (after Kumagai and Oba) uses a static permittivity of 36 to 100 by axis. Of three sites it is on the one that is lowest at a charge of +2, by 0.38 and 1.78 eV in PBEsol. Its other charges were started only there, and on another site its levels may differ. Of the 36 sites that O has, only three were calculated.", "Aligned by the mean electrostatic potential, HSE06's valence-band top lies 0.47 eV below r²SCAN's, and its conduction-band bottom 0.21 eV above r²SCAN's, whose gap is 2.98 eV with the supercell's settings. These values leave out spin–orbit coupling, which narrows the ground state's gap by 0.33 eV. Unless it is said below, a deep level stays put while those edges move, so its depth changes by that edge's shift.", "The level (+2/0) takes more than one electron at once, but there the charge +1 lies 0.03 eV higher, so near that a negative U isn't shown.", "At a charge of +2, its 4 nearest Bi (at first 2.24 to 2.57 Å away) move about 0.05 Å outwards. At a charge of 0, its 4 nearest Bi (at first 2.24 to 2.57 Å away) move by up to 0.1 Å outwards and 0.2 Å inwards.", "These energies put the crystal 3 meV per atom above its competing phases of other formulas, which is within the functional's error, so it is taken as level with them, which narrows the chemical potentials' range or fixes them.", "At a charge of 0 the defect can capture a hole from the valence-band top, which frees 2.45 eV. The atoms then move, by 3.9 amu^½ Å in mass-weighted distance, and give 0.67 eV to phonons, so the emission peaks at 1.78 eV. Of that relaxation, 0.21 eV is the correction for the cell's size, mostly for the ions' polarisation beyond it. The motion and its forces are only those within the cell. By the forces that set off that motion, the phonons' mean energy is 46 meV, and so the Huang–Rhys factor is 15. That makes the band 0.41 eV wide at half its height in the cold, and 0.49 eV at 300 K. The two states' parabolas cross 1.2 eV up, which is the classical barrier to capture without light. Any error in HSE06's gap passes into these energies. This capture is at the level (+1/0), 2.45 eV above the valence-band top and 1.22 eV below the conduction-band bottom. That isn't among the levels above, since the state at a charge of +1 misses being stable by 0.03 eV where it comes nearest. In that state, with one unpaired electron and 36% of the atoms' spin on two Bi, its 4 nearest Bi (at first 2.24 to 2.57 Å away) move by under 0.05 Å on average. Stiff modes rule the phonons' mean energy, so the Huang–Rhys factor is a lower bound. The hole is taken from its band's edge, though by this method it first traps itself in this crystal, by 0.54 eV, which would lower the zero-phonon line by as much. In our tests in GaN, this method's emission peaks were 0.15 to 0.9 eV too low.", "No run was made at a negative charge, since the search stops where PBEsol shows no level of the defect's own for more electrons, so such a state isn't ruled out.", "A separate search, for the crystal's neutral vacancies, which our DFT code relaxed from a learned potential's guesses, found this defect lower, with a formation energy at the valence-band top of 0.96 eV at a charge of 0, though perhaps on another site. So a stable charge or a level may be missing or wrong here.", "O₂ is taken as no richer than at 1000 K and 1 bar, and all else is at 0 K. With the Fermi level less than 1.73 eV above the valence-band top its energy is below zero, so it would form until it had pushed the Fermi level back.", "The remaining notes are on the crystal's structure and ground state.", "The ground state's band edges weren't searched for again with spin–orbit coupling, so its gap with that may be too wide.", "Without spin–orbit coupling, a wide gap in r²SCAN of an oxide of Bi is typically within about 10% of the measured edge of absorption."]}, "run_times": {"this_property": ["Our DFT code, r²SCAN single point (56 atoms, 12 k-points): 28 s on 16 vCPUs (AMD EPYC).", "Our DFT code, HSE06 single point with band energies (56 atoms, 9 k-points, bands at 3 k-points): 6.4 min on 32 vCPUs (AMD EPYC).", "Our DFT code, r²SCAN single point with band energies (56 atoms, 32 k-points, bands at 4 k-points): 45 s on 16 vCPUs (AMD EPYC).", "Our DFT code, r²SCAN DFPT Γ-point phonons, permittivity and Born charges with their ground state (56 atoms, 12 k-points, further k-points of its own for the field's response): 12 min on 16 vCPUs (AMD EPYC).", "pydefect, finite-size charge corrections, 10 runs: 2 to 3 s each on 4 vCPUs, summing to 28 s.", "Its runs, timed or not, include those on the perfect crystal, and any on an element, but not those behind its hull of competing phases."]}}